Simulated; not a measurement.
{"formula": "Ba5Zn2(BO3)4F2", "space_group": "C2/c", "property": "Seebeck coefficient against doping and temperature", "of": {"carriers": "holes"}, "method": {"name": "Boltzmann equation at a constant relaxation time, on r²SCAN's bands with spin–orbit coupling", "program": "The DFT code and BoltzTraP2 26.3.1", "known_error": "In our only tests with gaps over 1 eV in r²SCAN, on three oxides and TiCoSb, whose gaps reach 2.2 eV, it fell short of all 14 measured coefficients, typically by a third. Our checks add no k-points between the lines that a note describes, so a value can occasionally be off by several times what they show, above all where many bands cross near an edge, as in a supercell."}, "notes": ["Each mass is that of one parabolic band with as many holes and the same conductivity or Seebeck coefficient.", "The values without an axis are for grains of all orientations side by side. In so low a symmetry the axes are the conductivity's principal ones, which are found anew at each doping and temperature.", "While one sign of carrier conducts, the coefficient depends on how the relaxation time changes with energy, and not on its length. The second set of values has scattering in proportion to the density of states, which in doped crystals missed measurements by more, nearly always falling short, and sometimes had the wrong sign.", "Doping only moves the Fermi level in the static crystal's bands, which is crude at 10²¹ per cm³. Phonon drag and polarons are left out, and whether the crystal can be so doped or so heated isn't calculated.", "The remaining notes are on the crystal's structure and ground state.", "The gap in r²SCAN is typically 20 to 30% too narrow, by our tests."], "caution": "Some of these results are doubtful; see the notes after them.", "values": {"net_doping_per_cm3": [1e+18, 1e+19, 1e+20, 1e+21], "seebeck_coefficient_microvolt_per_K": {"300 K": [716, 518, 319, 117], "600 K": [788, 589, 391, 199], "900 K": [834, 636, 438, 244]}, "seebeck_coefficient_with_scattering_by_density_of_states_microvolt_per_K": {"300 K": [695, 497, 298, 104], "600 K": [808, 610, 413, 231], "900 K": [855, 657, 459, 264]}, "seebeck_coefficient_by_axis_microvolt_per_K": {"best conducting": {"300 K": [704, 506, 306, 102], "600 K": [777, 579, 381, 190], "900 K": [828, 630, 432, 240]}, "second": {"300 K": [708, 509, 311, 114], "600 K": [786, 587, 391, 213], "900 K": [854, 656, 458, 265]}, "third": {"300 K": [786, 587, 386, 162], "600 K": [814, 615, 415, 195], "900 K": [812, 614, 415, 214]}}, "conductivity_over_relaxation_time_1e18_per_ohm_m_s": {"300 K": [0.0011, 0.011, 0.11, 0.83], "600 K": [0.00064, 0.0064, 0.063, 0.56], "900 K": [0.00056, 0.0056, 0.056, 0.53]}, "conductivity_over_relaxation_time_by_axis_1e18_per_ohm_m_s": {"best conducting": {"300 K": [0.0016, 0.016, 0.16, 1.2], "600 K": [0.00088, 0.0088, 0.086, 0.74], "900 K": [0.00073, 0.0073, 0.073, 0.68]}, "second": {"300 K": [0.0012, 0.012, 0.12, 0.88], "600 K": [0.00066, 0.0066, 0.065, 0.59], "900 K": [0.0006, 0.006, 0.06, 0.6]}, "third": {"300 K": [0.00044, 0.0044, 0.045, 0.44], "600 K": [0.00039, 0.0039, 0.039, 0.35], "900 K": [0.00034, 0.0034, 0.034, 0.3]}}, "fermi_level_below_the_valence_band_top_eV": {"300 K": [-0.18, -0.12, -0.06, 0.01], "600 K": [-0.4, -0.28, -0.16, -0.03], "900 K": [-0.62, -0.45, -0.27, -0.08]}, "conductivity_mass_in_electron_masses": {"300 K": [26, 26, 26, 34], "600 K": [44, 44, 44, 50], "900 K": [50, 50, 51, 53]}, "seebeck_mass_in_electron_masses": {"300 K": [5.6, 5.6, 5.5, 4.3], "600 K": [4.9, 4.9, 4.9, 4.8], "900 K": [4.7, 4.7, 4.7, 4.7]}, "highest_power_factor_over_relaxation_time_1e10_W_per_m_K2_s": {"300 K": 1.5, "600 K": 2.2, "900 K": 3.2}, "doping_at_that_power_factor_per_cm3": {"300 K": 4e+20, "600 K": 1e+21, "900 K": 1e+21}, "seebeck_coefficient_at_that_power_factor_microvolt_per_K": {"300 K": 199, "600 K": 199, "900 K": 244}, "gap_of_these_bands_eV": 4.33}, "structure": {"cell": {"a": 25.793, "b": 7.285, "c": 8.008, "beta": 105.55}, "sites": [["Ba", "4e", 0, 0.0692, 0.25], ["Ba", "8f", 0.0747, 0.3893, 0.6651], ["Ba", "8f", 0.1675, 0.0935, 0.4035], ["Zn", "8f", 0.1911, 0.3456, 0.0167], ["B", "8f", 0.0767, 0.1929, 0.03], ["B", "8f", 0.225, 0.3477, 0.7239], ["O", "8f", 0.0244, 0.2525, 0.9605], ["O", "8f", 0.0874, 0.0168, 0.0912], ["O", "8f", 0.1171, 0.3184, 0.0282], ["O", "8f", 0.182, 0.2739, 0.7721], ["O", "8f", 0.2179, 0.4093, 0.556], ["O", "8f", 0.2242, 0.1438, 0.1644], ["F", "8f", 0.0776, 0.3123, 0.3512]], "relaxed_in": "r²SCAN", "starting_structure": "a calculated one from the Materials Project"}, "ground_state": {"method": "r²SCAN", "program": "dft", "energy_above_hull_meV_per_atom": 0, "magnetic_order": "none"}, "notes_on_the_results": {"notes": ["The holes are so heavy that they may hop rather than move in bands, which the calculation assumes.", "The bands have a gap of 4.33 eV, against a gap of 4.33 eV without spin–orbit coupling.", "The sums count the calculated bands' states within 1.2 eV of the band edges, with BoltzTraP2's limit on the Fermi function's argument (fd._FD_XMAX) set to 60. For the second set, our script finds the mean squared velocity at each energy in bins of 0.005 meV, on up to eight randomly shifted k-meshes.", "BoltzTraP2 interpolated the bands from 511 k-points that symmetry leaves distinct, and misses further points near the edges by about 1 meV. The crystal's lattice planes lie up to 12.4 Å apart, so each k-point near a band edge was put on a line of 16 across the zone, at right angles to those planes. As a check, the sums were repeated with lines of half as many, and with a Fourier series that is smoother from one line to the next, each time with other random shifts. That changes the given tables of Seebeck coefficients and conductivities by 2% or less, with a coefficient's size taken as at least 86 μV/K and at most 500.", "The highest power factor is sought among the dopings of 10¹⁷ to 10²¹ per cm³ that give the coefficient the carriers' own sign, and leave the Fermi level within 0.5 eV of the gap. At 600 and 900 K it is still rising at one of those limits."]}, "run_times": {"this_property": ["r²SCAN+SOC single point with band energies, 2 runs (50 atoms, 15 k-points): 90 s (bands at 21 k-points) and 3.3 min (bands at 68 k-points) on 16 vCPUs (Intel Xeon).", "r²SCAN+SOC single point with band energies, 4 runs (50 atoms, 15 k-points, bands at 117 k-points): 4.1 to 12 min each on 16 vCPUs (Intel Xeon), summing to 34 min.", "BoltzTraP2, band interpolation and Boltzmann transport, 3 runs (50 atoms, 24 bands): from 21 s (259 irreducible k-points) to 30 s (511 irreducible k-points) on 4 vCPUs (AMD EPYC), summing to 72 s.", "Together these used 10 vCPU-hours."]}}